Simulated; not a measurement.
{"series": "A metal's adatom takes a ligand from the terrace and desorbs (the metal and its face: W on W(110); the element that it takes: F; the atoms of that element that it already has: 2; its other ligands, which are O atoms: 0)", "what_changes": "the atoms of that element on the cell's terrace", "about": "These values are gathered from the members' own records, and the series may have further members that aren't given here. A pair of members is compared in the methods that have both. The methods disagree on it if two put it in opposite orders, each by more than any stated margin, and it's otherwise too close to tell if one is within that margin. Signs are counted likewise. A percentage is null where the mean size is within the margin. Agreement between methods doesn't show that they're right.", "quantities": [{"quantity": "the barrier to the ligand's uptake, from the lowest earlier minimum, in eV", "methods_and_checks": ["Plane-wave PAW DFT on slabs in the DFT code, with no zero-point terms. A learned potential proposed the structures, r²SCAN+rVV10 converged them, and any other method is a single point on those. This sort of step hasn't been checked against measurements. In a related check of 14 measured bonds of H, O, Cl and I atoms to metals, r²SCAN+rVV10 overbound by a mean 12% (28% in the four with a halogen), where RPBE erred by 5%. RPBE has no dispersion term, so can put a state that dispersion binds, as it does a large adsorbed molecule, far too high. The methods' agreement is therefore also counted without it. Each member's path starts from just one arrangement. So a difference of several tenths of an eV, or as much as a barrier itself, may only reflect the side from which the ligand comes, or a missed path."], "members": [{"member": "1", "note": "Its own record lists a doubt. The barrier counts from before a move of 2.4 Å to the path's start, whose own saddle wasn't located. ", "r²SCAN+rVV10": 0.79, "rev-vdW-DF2": 0.72, "RPBE": 0.46}, {"member": "4", "note": "Its own record lists a doubt. It counts from a form of the surface 0.11 eV below the prepared one.", "r²SCAN+rVV10": 0.75, "rev-vdW-DF2": 0.76, "RPBE": 0.6}], "agreement": {"margin": 0.03, "all methods but RPBE": {"on_each_member's_sign": {"agree": 2, "disagree": 0}, "on_each_pair's_order": {"agree": 0, "disagree": 1}}, "all methods": {"on_each_member's_sign": {"agree": 2, "disagree": 0}, "on_each_pair's_order": {"agree": 0, "disagree": 1}}, "rev-vdW-DF2 against r²SCAN+rVV10": {"on_each_member's_sign": {"agree": 2, "disagree": 0}, "on_each_pair's_order": {"agree": 0, "disagree": 1}, "mean_difference": -0.03, "mean_absolute_difference_as_percent_of_the_mean_size": 5.2, "mean_absolute_difference_in_changes_between_members_as_percent_of_their_mean_size": 200.0}, "RPBE against r²SCAN+rVV10": {"on_each_member's_sign": {"agree": 2, "disagree": 0}, "on_each_pair's_order": {"agree": 0, "disagree": 1}, "mean_difference": -0.24, "mean_absolute_difference_as_percent_of_the_mean_size": 31.2, "mean_absolute_difference_in_changes_between_members_as_percent_of_their_mean_size": 450.0}}}, {"quantity": "the reaction energy of the ligand's uptake, to the lowest adsorbed product found, in eV", "methods_and_checks": ["Plane-wave PAW DFT on slabs in the DFT code, with no zero-point terms. A learned potential proposed the structures, r²SCAN+rVV10 converged them, and any other method is a single point on those. This sort of step hasn't been checked against measurements. In a related check of 14 measured bonds of H, O, Cl and I atoms to metals, r²SCAN+rVV10 overbound by a mean 12% (28% in the four with a halogen), where RPBE erred by 5%. RPBE has no dispersion term, so can put a state that dispersion binds, as it does a large adsorbed molecule, far too high. The methods' agreement is therefore also counted without it."], "members": [{"member": "1", "note": "Its own record lists a doubt.", "r²SCAN+rVV10": 0.06, "rev-vdW-DF2": 0.05, "RPBE": -0.14}, {"member": "4", "note": "Its own record lists a doubt. It counts from a form of the surface 0.11 eV below the prepared one.", "r²SCAN+rVV10": 0.09, "rev-vdW-DF2": 0.13, "RPBE": -0.08}], "agreement": {"margin": 0.03, "all methods but RPBE": {"on_each_member's_sign": {"agree": 2, "disagree": 0}, "on_each_pair's_order": {"agree": 0, "disagree": 0, "too_close_to_tell": 1}}, "all methods": {"on_each_member's_sign": {"agree": 0, "disagree": 2}, "on_each_pair's_order": {"agree": 0, "disagree": 0, "too_close_to_tell": 1}}, "rev-vdW-DF2 against r²SCAN+rVV10": {"on_each_member's_sign": {"agree": 2, "disagree": 0}, "on_each_pair's_order": {"agree": 0, "disagree": 0, "too_close_to_tell": 1}, "mean_difference": 0.015, "mean_absolute_difference_as_percent_of_the_mean_size": 33.3, "mean_absolute_difference_in_changes_between_members_as_percent_of_their_mean_size": null}, "RPBE against r²SCAN+rVV10": {"on_each_member's_sign": {"agree": 0, "disagree": 2}, "on_each_pair's_order": {"agree": 0, "disagree": 0, "too_close_to_tell": 1}, "mean_difference": -0.185, "mean_absolute_difference_as_percent_of_the_mean_size": 246.7, "mean_absolute_difference_in_changes_between_members_as_percent_of_their_mean_size": null}}}, {"quantity": "the desorption energy of the lowest adsorbed product found, in eV", "methods_and_checks": ["Plane-wave PAW DFT on slabs in the DFT code, with no zero-point terms. A learned potential proposed the structures, r²SCAN+rVV10 converged them, and any other method is a single point on those. This sort of step hasn't been checked against measurements. In a related check of 14 measured bonds of H, O, Cl and I atoms to metals, r²SCAN+rVV10 overbound by a mean 12% (28% in the four with a halogen), where RPBE erred by 5%. RPBE has no dispersion term, so can put a state that dispersion binds, as it does a large adsorbed molecule, far too high. The methods' agreement is therefore also counted without it."], "members": [{"member": "1", "note": "Its own record lists a doubt.", "r²SCAN+rVV10": 5.59, "rev-vdW-DF2": 5.41, "RPBE": 4.17}, {"member": "4", "note": "Its own record lists a doubt.", "r²SCAN+rVV10": 5.75, "rev-vdW-DF2": 5.48, "RPBE": 4.17}], "agreement": {"margin": 0.03, "all methods but RPBE": {"on_each_member's_sign": {"agree": 2, "disagree": 0}, "on_each_pair's_order": {"agree": 1, "disagree": 0}}, "all methods": {"on_each_member's_sign": {"agree": 2, "disagree": 0}, "on_each_pair's_order": {"agree": 0, "disagree": 0, "too_close_to_tell": 1}}, "rev-vdW-DF2 against r²SCAN+rVV10": {"on_each_member's_sign": {"agree": 2, "disagree": 0}, "on_each_pair's_order": {"agree": 1, "disagree": 0}, "mean_difference": -0.225, "mean_absolute_difference_as_percent_of_the_mean_size": 4.0, "mean_absolute_difference_in_changes_between_members_as_percent_of_their_mean_size": 56.2}, "RPBE against r²SCAN+rVV10": {"on_each_member's_sign": {"agree": 2, "disagree": 0}, "on_each_pair's_order": {"agree": 0, "disagree": 0, "too_close_to_tell": 1}, "mean_difference": -1.5, "mean_absolute_difference_as_percent_of_the_mean_size": 26.5, "mean_absolute_difference_in_changes_between_members_as_percent_of_their_mean_size": 100.0}}}, {"quantity": "the reaction energy, to the product in the gas, in eV", "methods_and_checks": ["Plane-wave PAW DFT on slabs in the DFT code, with no zero-point terms. A learned potential proposed the structures, r²SCAN+rVV10 converged them, and any other method is a single point on those. This sort of step hasn't been checked against measurements. In a related check of 14 measured bonds of H, O, Cl and I atoms to metals, r²SCAN+rVV10 overbound by a mean 12% (28% in the four with a halogen), where RPBE erred by 5%. RPBE has no dispersion term, so can put a state that dispersion binds, as it does a large adsorbed molecule, far too high. The methods' agreement is therefore also counted without it."], "members": [{"member": "1", "note": "Its own record lists a doubt.", "r²SCAN+rVV10": 5.65, "rev-vdW-DF2": 5.46, "RPBE": 4.03}, {"member": "4", "note": "Its own record lists a doubt. It counts from a form of the surface 0.11 eV below the prepared one.", "r²SCAN+rVV10": 5.84, "rev-vdW-DF2": 5.61, "RPBE": 4.09}], "agreement": {"margin": 0.03, "all methods but RPBE": {"on_each_member's_sign": {"agree": 2, "disagree": 0}, "on_each_pair's_order": {"agree": 1, "disagree": 0}}, "all methods": {"on_each_member's_sign": {"agree": 2, "disagree": 0}, "on_each_pair's_order": {"agree": 1, "disagree": 0}}, "rev-vdW-DF2 against r²SCAN+rVV10": {"on_each_member's_sign": {"agree": 2, "disagree": 0}, "on_each_pair's_order": {"agree": 1, "disagree": 0}, "mean_difference": -0.21, "mean_absolute_difference_as_percent_of_the_mean_size": 3.7, "mean_absolute_difference_in_changes_between_members_as_percent_of_their_mean_size": 21.1}, "RPBE against r²SCAN+rVV10": {"on_each_member's_sign": {"agree": 2, "disagree": 0}, "on_each_pair's_order": {"agree": 1, "disagree": 0}, "mean_difference": -1.69, "mean_absolute_difference_as_percent_of_the_mean_size": 29.3, "mean_absolute_difference_in_changes_between_members_as_percent_of_their_mean_size": 68.4}}}]}